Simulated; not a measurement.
{"formula": "GaTiVO6", "space_group": "P4_2nm", "property": "band gap under pressure", "method": {"name": "r²SCAN, from cells of slightly less and more volume with the shape and atoms relaxed, at 0 K", "program": "dft", "known_error": "In our tests of r²SCAN on nine mostly stiff crystals without moments, the gap's dE/d ln V was on average 1.0 eV from the measured one and its dE/dP 7 meV per GPa, though a soft crystal's error per GPa can be many times that."}, "notes": ["The remaining notes are on the crystal's structure and ground state.", "The gap in r²SCAN is typically 20 to 30% too narrow, by our tests."], "caution": "Some of these results are doubtful; see the notes after them.", "structure": {"cell": {"a": 4.55, "c": 8.7}, "sites": [["Ga", "2a", 0, 0, 0], ["Ti", "2a", 0, 0, 0.3289], ["V", "2a", 0, 0, 0.6629], ["O", "4c", 0.1918, 0.1918, 0.5131], ["O", "4c", 0.1948, 0.1948, 0.8301], ["O", "4c", 0.2033, 0.2033, 0.1718]], "relaxed_in": "r²SCAN", "starting_structure": "a calculated one from the Alexandria database"}, "values": {"gap_slope_with_pressure_meV_per_GPa": null, "gap_slope_with_log_volume_eV": null, "least_direct_gap_slope_with_log_volume_eV": null, "hydrostatic_bulk_modulus_GPa": 210}, "ground_state": {"method": "r²SCAN", "program": "dft", "energy_above_hull_meV_per_atom": 78, "band_gap_eV": 1.31, "magnetic_order": "none"}, "notes_on_the_results": {"notes": ["With 2% less and more volume (steps of 0.02 in ln V), and the shape and atoms relaxed, the pressure changes by +4.45 and −3.93 GPa, which is a bulk modulus of 210 GPa. Each 1% of volume changes a by 0.40% and c by 0.20%.", "The r²SCAN gap changes by −51 meV when squeezed and by +65 meV when stretched. Those make no single slope. The squeezed side alone gives a dE/d ln V of 2.56 eV and the stretched side 3.27, and neither counts as a result.", "The least direct gap changes by −51 meV when squeezed and by +65 meV when stretched. Those make no single slope. The squeezed side alone gives a dE/d ln V of 2.56 eV and the stretched side 3.27, and neither counts as a result.", "A small strain leads to a lower energy, so the structure may be unstable, and these results are for it with its symmetry kept."]}, "run_times": {"this_property": ["r²SCAN relaxation in a fixed cell, 5 runs (18 atoms, 192 k-points): from 13 s (4 steps) to 22 s (6 steps) on 16 vCPUs, summing to 79 s.", "r²SCAN single point with band energies, 3 runs (18 atoms, 75 k-points, bands at 30 k-points): 17 to 21 s each on 4 vCPUs (Intel Xeon), summing to 59 s.", "Together these used 25 vCPU-minutes."]}}